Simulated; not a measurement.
{"formula": "PdS", "space_group": "P4_2/m", "property": "point defect", "of": {"defect": "F on S's site"}, "method": {"name": "r²SCAN supercell at one k-point, searched from several starting structures in PBEsol, corrected for its size, and set against HSE06's band edges", "program": "VASP 6.6.1, with our DFT code for the band edges and the permittivity, and pydefect 0.10.1 for the correction", "known_error": "Twenty donors' levels were 0.15 eV from measured ones on average, but the seven deeper than 0.1 eV were 0.4 off and the worst 1.4; formation energies were 0.5 eV off for Schottky and Frenkel pairs, nearly all in halides, and a like calculation of neutral oxygen vacancies was 0.8 eV off."}, "notes": ["Charges from +1 to −1 were calculated, in a supercell of 64 atoms whose images lie 11.3 Å apart. There, at one mean-value k-point, away from Γ, VASP relaxed eight defect structures with PBEsol, and then, with r²SCAN, the best at each charge that the defect held. A relaxation stops, often at its first step in the second functional, once it is predicted to gain under 4 meV more in the first or 8 meV in the second, and that gain is counted. One that runs out of steps may have up to 50 meV left. The size correction (after Kumagai and Oba) uses a static permittivity of 18 to 20 by axis, from our DFT code's perturbation theory with r²SCAN. That functional gives this crystal a direct gap of only 0.29 eV, so the permittivity is a rough one, from a coarse k-mesh that avoids the points of high symmetry.", "This method can miss carriers that trap themselves on low-spin Co in its oxides, so it may miss one on Pd here, and a shallow level may in truth be deep.", "A DX centre isn't ruled out, since the search has missed that deep state of charge −1 in other such donors. Only the nearest neighbours are listed, so longer bonds may be left out."], "caution": "The crystal's structure or ground state is in some doubt; see the notes after the results.", "values": {"host_band_gap_eV": 0.85, "stable_charges": [1, 0], "transition_levels": [{"charges": "+1/0", "above_valence_band_eV": 0.83, "below_conduction_band_eV": 0.02, "kind": "shallow donor"}], "formation_energy_with_fermi_level_at_valence_band_top_eV": {"+1": -0.73, "0": 0.1}, "formation_energy_with_fermi_level_in_mid_gap_eV": -0.31, "growth_for_these_energies": {"favours_the_defect": "most", "chemical_potentials_from_elements_at_0_K_eV": {"F": -2.09, "S": -0.85}, "in_equilibrium_with": ["solid SF₆ from the Materials Project", "solid Pd₁₆S₇ from the Materials Project"]}}, "structure": {"cell": {"a": 6.474, "c": 6.636}, "sites": [["Pd", "2c", 0, 0.5, 0], ["Pd", "2e", 0, 0, 0.25], ["Pd", "4j", 0.4681, 0.2573, 0], ["S", "8k", 0.193, 0.3079, 0.2287]], "relaxed_in": "r²SCAN", "starting_structure": "a measured one from the Crystallography Open Database"}, "ground_state": {"method": "r²SCAN", "program": "our DFT code", "energy_above_hull_meV_per_atom": 0, "magnetic_order": "none"}, "notes_on_the_results": {"notes": ["Aligned by the mean electrostatic potential, HSE06's valence-band top lies 0.56 eV below r²SCAN's, and its conduction-band bottom 0.14 eV above r²SCAN's, whose gap is 0.15 eV with the supercell's settings. Unless it is said below, a deep level stays put while those edges move, so its depth changes by that edge's shift.", "The level (+1/0) is shallow: no deeper state of its electron was found by a search that began in PBEsol, and a hydrogen-like model with a calculated band mass of 0.41 free-electron masses binds it by roughly 0.016 eV.", "At a charge of +1, it has 4 Pd at 2.28 to 2.39 Å, where S had 4 Pd at 2.33 to 2.36 Å.", "F₂ is taken as no richer than at 1000 K and 1 bar, and all else is at 0 K. With the Fermi level less than 0.73 eV above the valence-band top its energy is below zero, so it would form until it had pushed the Fermi level back.", "The remaining notes are on the crystal's structure and ground state.", "In r²SCAN, a gap as narrow as this crystal's is often half the real one, or less."]}, "run_times": {"this_property": ["Our DFT code, r²SCAN single point (16 atoms, 36 k-points): 7 s on 4 vCPUs (Intel Xeon 6975P-C).", "Our DFT code, HSE06 single point with band energies (16 atoms, 54 k-points, bands at 4 k-points): 82 s on 16 vCPUs (AMD EPYC).", "Our DFT code, HSE06 single point (16 atoms, 54 k-points): 77 s on 16 vCPUs (Intel Xeon).", "Our DFT code, r²SCAN single point with band energies (16 atoms, 5×5×5 k-mesh, bands at 4 k-points): 16 s on 4 vCPUs (Intel Xeon Platinum 8488C).", "Our DFT code, r²SCAN DFPT permittivity and Born charges with their ground state (16 atoms, 32 k-points): 11 min on 4 vCPUs (Intel Xeon Platinum 8488C).", "Our DFT code, r²SCAN DFPT Γ-point phonons with their ground state (16 atoms, 32 k-points): 68 min on 4 vCPUs (Intel Xeon Platinum 8259CL).", "pydefect, finite-size charge corrections, 7 runs: 2 s each on 4 vCPUs (AMD EPYC), summing to 14 s.", "Its runs, timed or not, include those on the perfect crystal, and any on an element, but not those behind its hull of competing phases."]}}